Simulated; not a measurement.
{"formula": "C6H8N2", "space_group": "P2_1/c", "property": "electric field gradients and quadrupole couplings", "method": {"name": "r²SCAN+rVV10", "program": "dft", "known_error": "In our tests on 74 crystals, 83 quadrupole couplings of various elements lay typically 10% from the measured ones, and within 25% four times in five, though small ones can be far off."}, "notes": ["The gradients are for atoms at rest. Vzz is the tensor's principal value of largest size. A coupling is the size of eQVzz/h, for the isotope's tabulated quadrupole moment Q (Stone, IAEA, INDC(NDS)-0833, 2021). A site's number counts its element's sites in the structure's order.", "Our tests had no ²H, and no ¹⁴N in a molecule. Where water or a CH₃, NH₃ or NH₄ group turns, a measured coupling is an average, and can be far smaller.", "The remaining notes are on the crystal's structure and ground state.", "In a crystal of molecules, the gap in r²SCAN+rVV10 was typically 35 to 45% narrower than by G₀W₀ in our tests."], "caution": "The crystal's structure or ground state is in some doubt; see the notes after the results.", "values": {"sites": {"C1": {"Vzz_1e21_V_per_m2": 3.21, "asymmetry": 0.45}, "C2": {"Vzz_1e21_V_per_m2": 2.79, "asymmetry": 0.68}, "C3": {"Vzz_1e21_V_per_m2": 0.74, "asymmetry": 0.69}, "C4": {"Vzz_1e21_V_per_m2": 3.11, "asymmetry": 0.5}, "C5": {"Vzz_1e21_V_per_m2": 2.47, "asymmetry": 0.63}, "C6": {"Vzz_1e21_V_per_m2": 0.71, "asymmetry": 0.16}, "H1": {"Vzz_1e21_V_per_m2": 2.57, "asymmetry": 0.09, "isotope": "2H", "quadrupole_coupling_size_MHz": 0.178, "highest_NQR_line_MHz": 0.137}, "H2": {"Vzz_1e21_V_per_m2": 2.76, "asymmetry": 0.03, "isotope": "2H", "quadrupole_coupling_size_MHz": 0.191, "highest_NQR_line_MHz": 0.145}, "H3": {"Vzz_1e21_V_per_m2": 2.75, "asymmetry": 0.03, "isotope": "2H", "quadrupole_coupling_size_MHz": 0.19, "highest_NQR_line_MHz": 0.144}, "H4": {"Vzz_1e21_V_per_m2": 2.78, "asymmetry": 0.03, "isotope": "2H", "quadrupole_coupling_size_MHz": 0.192, "highest_NQR_line_MHz": 0.146}, "H5": {"Vzz_1e21_V_per_m2": 2.8, "asymmetry": 0.03, "isotope": "2H", "quadrupole_coupling_size_MHz": 0.194, "highest_NQR_line_MHz": 0.147}, "H6": {"Vzz_1e21_V_per_m2": 2.76, "asymmetry": 0.03, "isotope": "2H", "quadrupole_coupling_size_MHz": 0.191, "highest_NQR_line_MHz": 0.144}, "H7": {"Vzz_1e21_V_per_m2": 2.83, "asymmetry": 0.04, "isotope": "2H", "quadrupole_coupling_size_MHz": 0.196, "highest_NQR_line_MHz": 0.149}, "H8": {"Vzz_1e21_V_per_m2": 2.67, "asymmetry": 0.09, "isotope": "2H", "quadrupole_coupling_size_MHz": 0.185, "highest_NQR_line_MHz": 0.142}, "N1": {"Vzz_1e21_V_per_m2": -9.78, "asymmetry": 0.36, "Vzz_axis": "at 59° to its shortest bond (to C)", "isotope": "14N", "quadrupole_coupling_size_MHz": 4.83, "highest_NQR_line_MHz": 4.06}, "N2": {"Vzz_1e21_V_per_m2": -10.3, "asymmetry": 0.5, "Vzz_axis": "at 58° to its shortest bond (to C)", "isotope": "14N", "quadrupole_coupling_size_MHz": 5.1, "highest_NQR_line_MHz": 4.46}}}, "structure": {"cell": {"a": 7.381, "b": 10.614, "c": 7.088, "beta": 89.6}, "sites": [["C", "4e", 0.0321, 0.1561, 0.266], ["C", "4e", 0.0984, 0.0353, 0.3044], ["C", "4e", 0.1515, 0.6727, 0.318], ["C", "4e", 0.2968, 0.2406, 0.375], ["C", "4e", 0.3613, 0.1195, 0.4098], ["C", "4e", 0.4079, 0.1456, 0.9174], ["H", "4e", 0.0153, 0.5474, 0.7771], ["H", "4e", 0.1492, 0.6424, 0.4657], ["H", "4e", 0.1941, 0.7289, 0.8139], ["H", "4e", 0.2507, 0.6144, 0.2435], ["H", "4e", 0.3259, 0.0753, -0.0089], ["H", "4e", 0.4585, 0.102, 0.7875], ["H", "4e", 0.4756, 0.6697, 0.4963], ["H", "4e", 0.4958, 0.1057, 0.468], ["N", "4e", 0.1316, 0.242, 0.8024], ["N", "4e", 0.2625, 0.0168, 0.3758]], "relaxed_in": "r²SCAN+rVV10", "starting_structure": "a measured one from the Crystallography Open Database"}, "ground_state": {"method": "r²SCAN+rVV10", "program": "dft", "energy_above_hull_meV_per_atom": 167, "magnetic_order": "none"}, "notes_on_the_results": {"notes": ["By Löwdin's projections, N1's p orbital along the axis of Vzz holds 1.61 electrons, and the two across it 1.14 each on average; N2's p orbital along the axis of Vzz holds 1.63 electrons, and the two across it 1.12 each on average. These counts move charge from anions to cations, so they compare only between sites with like neighbours, and to about 0.03 electron. In our tests such counts followed large changes of a gradient, but not always those of about 10%.", "The remaining notes are on the crystal's structure and ground state.", "Another structure of this formula, a measured one (COD 2236849) in space group P2_1/c too, made of separate C₆H₈N₂ molecules whose atoms are bonded differently, lies 45 meV per atom below the crystal."]}, "run_times": {"this_property": ["r²SCAN+rVV10 single point with electric field gradients (64 atoms, 72 k-points): 17 s on 16 vCPUs (Intel Xeon).", "r²SCAN+rVV10 single point (64 atoms, 72 k-points): 14 s on 16 vCPUs (AMD EPYC).", "Together these used 8.3 vCPU-minutes."]}}